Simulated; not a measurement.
{"formula": "SrLaGaO4", "space_group": "Cmcm", "property": "band gap", "method": {"name": "HSE06, without phonons or spin–orbit coupling, but for the values that name the coupling", "program": "dft", "known_error": "In our tests on crystals other than halides to which it gave 4 to 6 eV, HSE06 missed 14 measured band gaps by 0.4 eV on average, nearly always too narrow, and 28 edges of absorption by as much, either way."}, "notes": ["HSE06's band edges were sought on its k-mesh, at points where the ground state's bands lie at or near their edges, and where its own levels pointed to a narrower gap. So a place that symmetry doesn't fix is usually taken from those bands, and is only rough.", "Coordinates of k are in the reciprocal axes of the conventional cell."], "caution": "The crystal's structure or ground state is in some doubt; see the notes after the results.", "values": {"band_gap_eV": 4.83, "gap_type": "indirect", "valence_top_at": "near k = (0.21, 0, 0.19)", "conduction_bottom_at": "zone-boundary point k = (0, 1, 0)", "least_direct_gap_eV": 4.87, "least_direct_gap_at": "zone-boundary point k = (0, 1, 0)", "band_gap_with_spin_orbit_eV": 4.83}, "structure": {"cell": {"a": 5.436, "b": 12.63, "c": 5.438}, "sites": [["Sr", "4c", 0, 0.1059, 0.25], ["La", "4c", 0, 0.3897, 0.25], ["Ga", "4c", 0, 0.7553, 0.25], ["O", "4c", 0, 0.5774, 0.25], ["O", "4c", 0, 0.9127, 0.25], ["O", "8d", 0.25, 0.25, 0]], "relaxed_in": "r²SCAN", "starting_structure": "a calculated one from the Alexandria database"}, "ground_state": {"method": "r²SCAN", "program": "dft", "energy_above_hull_meV_per_atom": 7, "band_gap_eV": 3.82, "magnetic_order": "none"}, "notes_on_the_results": {"notes": ["Spin–orbit coupling doesn't change the gap in r²SCAN on this structure, and so is taken not to change HSE06's.", "The remaining notes are on the crystal's structure and ground state.", "The crystal lies 7 meV per atom above another structure of this formula, one from the Materials Project in space group I4mm."]}, "run_times": {"this_property": ["HSE06 single point with band energies (14 atoms, 36 k-points, bands at 5 k-points): 19 s on 16 vCPUs (AMD EPYC).", "r²SCAN+SOC single point with band energies (14 atoms, 75 k-points, with a search for the band edges over many further k-points): 13 s on 16 vCPUs (AMD EPYC).", "Together these used 8.5 vCPU-minutes.", "Of these, the runs added for a study of the band edges with spin–orbit coupling (methods run: r²SCAN+SOC) used 3.5 vCPU-minutes.", "A calculation may also rest on runs that weren't added for it."]}}